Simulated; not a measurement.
{"formula": "AlAs3O9", "space_group": "Cc", "property": "Bader charges", "method": {"name": "r²SCAN, with Bader's analysis of the density", "program": "our DFT code", "known_error": "In our tests on over 100 crystals, our DFT code's and VASP's mean charges of an element differed by 0.01 e in the median, and by about 0.3 e at most, in perchlorates, where our DFT code's match a calculation with all the electrons."}, "notes": ["Sites are numbered by element in the order of the structure's list, and are given only where an element's atoms differ by 0.05 e or more.", "A Bader charge is not an oxidation state: in a salt it's usually smaller, and in an alloy it also counts how the atoms share the space.", "Our own script averages the atoms' charges, and gives any maximum of the density on a bond between two like atoms of a non-metal or metalloid to those atoms.", "The remaining notes are on the crystal's structure and ground state.", "The gap in r²SCAN is typically 20 to 30% too narrow, by our tests."], "structure": {"cell": {"a": 13.337, "b": 6.591, "c": 9.596, "beta": 126.55}, "sites": [["Al", "4a", 0, 0.233, 0], ["As", "4a", 0.1271, 0.1036, 0.8158], ["As", "4a", 0.2391, 0.468, 0.7317], ["As", "4a", 0.3711, 0.0826, 0.681], ["O", "4a", 0.0114, 0.106, 0.8326], ["O", "4a", 0.1123, 0.038, 0.1647], ["O", "4a", 0.145, 0.3515, 0.7758], ["O", "4a", 0.1455, 0.3772, 0.0721], ["O", "4a", 0.2688, 0.2813, 0.6321], ["O", "4a", 0.2768, 0.077, 0.0062], ["O", "4a", 0.3613, 0.4411, 0.4152], ["O", "4a", 0.4064, 0.0384, 0.3544], ["O", "4a", 0.4823, 0.1678, 0.6705]], "relaxed_in": "r²SCAN", "starting_structure": "a calculated one from the Alexandria database"}, "values": {"mean_charges_e": {"Al": 2.62, "As": 2.91, "O": -1.26}, "charges_of_unlike_sites_e": {"O1": -1.27, "O2": -1.29, "O3": -1.21, "O4": -1.29, "O5": -1.22, "O6": -1.22, "O7": -1.28, "O8": -1.29, "O9": -1.28}, "mean_basin_volumes_Å3": {"Al": 3.2, "As": 7.9, "O": 15.7}}, "ground_state": {"method": "r²SCAN", "program": "our DFT code", "energy_above_hull_meV_per_atom": 29, "magnetic_order": "none"}, "run_times": {"this_property": ["Our DFT code, r²SCAN single point with Bader charges (26 atoms, 120 k-points): 24 s on 16 vCPUs (AMD EPYC)."]}}